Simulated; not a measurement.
{"formula": "SrPdAgSb2", "space_group": "P4/nmm", "property": "Mössbauer parameters", "of": {"nucleus": "121Sb"}, "method": {"name": "r²SCAN", "program": "dft", "known_error": "In our tests its isomer shifts missed 16 measured ones by 0.5 mm/s on average, and its quadrupole couplings missed 83 measured ones of various elements, three of them Sb's, by 10% in the median."}, "notes": ["The parameters are for atoms at rest. Velocities are for the γ ray of 37.13 keV. The coupling is eQVzz, for the ground level's tabulated quadrupole moment Q of −543 mb (Stone, IAEA, INDC(NDS)-0833, 2021). A site's number counts its element's sites in the structure's order.", "The isomer shift is against InSb, from the density at the nucleus by a straight line that is fitted to the measured shifts of 16 sites. In our tests that line put InSb itself at +0.47 mm/s, and not at zero. How well it ranks similar crystals hasn't been tested.", "Spin–orbit coupling is left out, which can move the gradients at and beside Sb. In our tests it moved some heavy elements' by next to nothing, and Bi's in Bi₂Se₃ by over half."], "values": {"sites": {"Sb1": {"isomer_shift_mm_per_s": -0.76, "quadrupole_coupling_mm_per_s": 9.42, "Vzz_1e21_V_per_m2": -21.5, "asymmetry": 0, "Vzz_axis": "along c"}, "Sb2": {"isomer_shift_mm_per_s": 0.96, "quadrupole_coupling_mm_per_s": null}}, "mean_isomer_shift_mm_per_s": 0.1}, "structure": {"origin_choice": 2, "cell": {"a": 4.687, "c": 11.224}, "sites": [["Sr", "2c", 0.25, 0.25, 0.2526], ["Pd", "2c", 0.25, 0.25, 0.6201], ["Ag", "2a", 0.75, 0.25, 0], ["Sb", "2b", 0.75, 0.25, 0.5], ["Sb", "2c", 0.25, 0.25, 0.8555]], "relaxed_in": "r²SCAN", "starting_structure": "a calculated one from the Open Quantum Materials Database"}, "ground_state": {"method": "r²SCAN", "program": "dft", "energy_above_hull_meV_per_atom": 6, "magnetic_order": "none"}, "notes_on_the_results": {"notes": ["At Sb2 the calculation gives a quadrupole coupling eQVzz of −0.11 mm/s, from Vzz = +0.26 along c (towards a neighbouring Pd) and η = 0 (a coarser mesh of k-points changes it by 0.12 mm/s), with Vzz in 10²¹ V/m². The mesh changes the quadrupole coupling by more than its size, so it isn't given as a value.", "By Löwdin's projections, Sb1's valence shell holds 1.63 s and 3.38 p electrons, of which the p orbital along the axis of Vzz holds 1.29 electrons, and the two across it 1.04 each on average; Sb2's valence shell holds 1.59 s and 3.93 p electrons, of which the p orbital along the axis of Vzz holds 1.29 electrons, and the two across it 1.32 each on average. These counts move charge from anions to cations, so they compare only between sites with like neighbours, and to about 0.03 electron. In our tests such counts followed large changes of a gradient, but not always those of about 10%. In a few test crystals an s electron was worth about −19 mm/s of shift, and a p electron +1."]}, "run_times": {"this_property": ["r²SCAN single point with electric field gradients, 2 runs (10 atoms): 14 s (768 k-points) and 16 s (1,620 k-points) on 16 vCPUs (AMD EPYC).", "r²SCAN single point (10 atoms, 384 k-points): 25 s on 4 vCPUs (AMD EPYC).", "Together these used 9.7 vCPU-minutes."]}}